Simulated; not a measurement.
{"material": "amorphous SiO₂/largely crystalline HfO₂ with an oxide layer of 75% B and 25% Tm", "family": "dipole layers between amorphous silica and largely crystalline hafnia", "design": {"dopant": "Tm", "codopant": "B", "share": 75}, "added_cations_1e14_per_cm2": {"B": 5.44, "Tm": 1.81}, "method": "Learned potentials made this structure. NEP89 quenched the two films, and PET-MAD relaxed them, and then, with every mass set to 25 u, melted the middle of the stack at 5000 K, held it at 3200 K for 4.5 ps, cooled it to 1400 K in 9 ps and then to 100 K, and relaxed it. r²SCAN in our DFT code at 500 eV (PAW, Γ point, dipole correction) then relaxed it for up to 12 steps, towards 0.12 eV/Å. Atoms tagged 0 stayed where the potentials put them, and those tagged 2 moved as one body. The undoped stacks' and crystalline oxides' values were calculated beforehand in our DFT code, with the same PAW files. A threshold shift is the vacuum step of a blank, which is the same stack with a layer of HfO₂, less this stack's. The learned potential is poor for open 4f shells, so it melted Lu in place of Tm, and only the DFT relaxation tells the two apart. There Tm is trivalent, with its 4f electrons held in the core, so their levels are left out of the gap.", "check_against_measurements": "This method missed its check: for six elements, differences between mean shifts were 0.32 V off, where 0.25 was allowed and predicting no change gives 0.44. That supports a large change's direction, and not its size. The other quantities are unchecked. No measured shift was compared for B. No measured shift was compared for Tm.", "limits": "There is no silicon channel, gate metal or fixed charge, and the layer was put at the interface by hand. The potentials have no explicit long-range electrostatics. PET-MAD's energies favour large dipoles more than r²SCAN's do, so it probably exaggerates differences between layers. The slab's free faces can set its gap. The melt's height is fixed by an assumed volume for each oxide, which the added thickness mostly repeats.", "note": "This is one small glass. Its step scatters from glass to glass by 0.6 to 1.2 V, depending on the layer, so only the mean of many is a prediction. A state's shares are as our DFT code divides it among the atoms, and another division would give other shares.", "caution": "Some of these results are doubtful; see the notes after them.", "zero_of_the_shifts": "The blank only adds HfO₂ to HfO₂, which should shift nothing, yet its vacuum step lies 0.26 ± 0.05 V from that of the stack with no layer, for an unknown cause. So the zero of these shifts is unsure by about that much, and those from the blank were mostly more negative than the measured ones. This layer's mean shift is negative from the blank and positive from the stack with no layer, so the calculation doesn't show which way it moves a threshold.", "threshold_shift_of_all_cells_V": {"mean": -0.228, "standard_error": 0.086, "cells": 127, "mean_from_the_stack_with_no_layer": 0.036}, "r2SCAN": {"vacuum_step_hafnia_less_silica_eV": -1.629, "slab_gap_eV": 4.236, "highest_filled_state_shares": {"O": 0.96, "Si": 0.0, "Hf": 0.04, "B": 0.0, "Tm": 0.0}, "lowest_empty_state_shares": {"O": 0.41, "Si": 0.0, "Hf": 0.56, "B": 0.01, "Tm": 0.01}, "threshold_shift_V": -0.051, "largest_force_left_eV_per_angstrom": 0.074, "dopants": {"B": {"effective_coordination_number": 2.94, "oxygen_bond_angstrom": 1.371, "share_of_its_oxygens_on_Si": 0.12, "share_of_its_oxygens_on_Hf": 0.81}, "Tm": {"effective_coordination_number": 5.17, "oxygen_bond_angstrom": 2.185, "share_of_its_oxygens_on_Si": 0.25, "share_of_its_oxygens_on_Hf": 0.83}}, "Si_O_Si_bridges": 43, "oxygens_on_one_Si": 10, "O_O_bonds": 0}, "structure_from_the_learned_potentials": {"cell_angstrom": [10.5, 10.5, 29.0], "elements": "O O Si O O Si O Si Si O O O Si O O O O O O O O O O Si O O O O O Si Si O Si Si O O O O Si O O O O Si Si O Si Si Si O O Si Si O Si O O O Si O O O Si O Si O O Si O O O Si O O Hf O O O Hf O Hf O O O O O O Hf O O Hf O O O O O Hf O Hf O Hf O Hf O Hf Hf O Hf Hf Hf O Hf O O Hf O O Hf O Hf O Hf O O O O O O O O Hf Hf O Hf O O O O Hf O Hf O O O O B O O B O O Tm O B B O O Tm O O B O B O", "tags": "10111001000001111011110001100110010111100010001010000010110100100001101012122121121112211211112112221122221222212121212211221221111211122221121211111111111111111111", "positions_angstrom": [[6.508, 7.275, 11.104], [4.267, 9.809, 8.847], [2.678, 1.083, 12.045], [8.576, 0.175, 13.512], [1.529, 2.11, 12.623], [1.011, 0.326, 6.8], [6.202, 9.382, 6.927], [8.248, 0.47, 11.882], [4.406, 6.244, 7.269], [1.91, 1.123, 5.699], [3.037, 5.492, 7.66], [6.726, 3.792, 5.239], [10.164, 8.204, 6.687], [0.986, 6.203, 10.104], [6.281, 8.586, 13.211], [2.325, 10.086, 12.621], [0.089, 3.584, 10.31], [7.624, 4.59, 7.657], [2.158, 8.884, 10.27], [8.076, 9.498, 11.238], [4.056, 1.601, 12.614], [2.685, 0.912, 10.401], [8.337, 10.475, 7.917], [10.288, 6.881, 9.229], [7.386, 8.302, 8.966], [2.297, 4.029, 9.466], [5.107, 6.243, 13.194], [5.408, 3.419, 7.521], [9.9, 5.67, 8.223], [2.439, 8.652, 11.857], [5.445, 7.567, 12.31], [10.489, 1.35, 7.506], [3.357, 1.663, 6.225], [1.27, 4.656, 10.531], [8.288, 2.269, 6.586], [0.023, 3.76, 14.171], [6.06, 3.712, 12.669], [6.981, 1.454, 11.578], [7.791, 8.068, 10.486], [9.252, 4.658, 5.735], [2.946, 2.609, 7.506], [0.332, 9.541, 6.074], [3.956, 8.075, 11.912], [2.288, 4.052, 7.835], [7.985, 3.82, 6.267], [8.599, 2.178, 9.221], [9.346, 2.663, 10.581], [4.647, 9.438, 7.306], [2.751, 10.132, 9.395], [0.233, 6.815, 6.052], [1.908, 10.267, 8.024], [6.268, 4.406, 8.51], [8.918, 1.454, 7.824], [4.84, 5.424, 5.903], [1.391, 3.564, 13.332], [10.433, 8.205, 8.302], [1.66, 4.632, 12.113], [6.265, 3.707, 9.973], [7.622, 9.087, 7.581], [9.153, 7.189, 10.376], [4.16, 0.255, 6.453], [5.475, 5.844, 8.477], [9.189, 0.682, 14.986], [4.175, 7.852, 7.059], [10.364, 5.351, 6.691], [8.543, 8.26, 6.528], [1.026, 4.237, 6.834], [6.814, 3.132, 11.417], [8.366, 3.608, 11.437], [4.233, 2.712, 5.309], [9.587, 1.247, 11.372], [5.255, 3.833, 5.924], [2.849, 5.992, 18.317], [6.766, 0.771, 23.7], [8.86, 8.458, 17.828], [6.77, 4.27, 23.71], [1.515, 0.769, 23.701], [5.558, 0.907, 20.149], [2.811, 9.511, 23.332], [0.26, 9.212, 17.881], [7.815, 5.994, 19.677], [9.537, 2.518, 21.941], [8.175, 1.428, 19.348], [0.902, 4.909, 16.847], [8.282, 1.812, 15.713], [9.208, 7.77, 23.753], [6.815, 6.017, 21.749], [4.632, 5.907, 19.311], [6.1, 2.663, 17.731], [6.811, 9.52, 21.743], [0.846, 5.887, 18.969], [0.34, 0.761, 20.07], [6.352, 5.992, 18.369], [4.811, 0.005, 17.633], [6.816, 2.527, 21.747], [3.367, 9.528, 19.197], [9.867, 3.678, 16.042], [1.563, 6.015, 21.749], [2.813, 2.514, 23.335], [6.767, 7.772, 23.702], [6.487, 0.746, 16.63], [7.955, 8.066, 19.569], [8.063, 9.517, 23.327], [4.283, 9.513, 21.941], [0.149, 0.768, 22.227], [8.064, 2.516, 23.331], [5.179, 7.619, 20.125], [8.064, 6.017, 23.334], [2.812, 6.012, 23.336], [0.148, 7.767, 22.228], [3.957, 7.764, 23.759], [6.616, 2.566, 19.686], [3.961, 4.263, 23.761], [8.228, 7.377, 16.203], [5.398, 7.765, 22.231], [7.424, 9.854, 17.823], [4.286, 6.015, 21.948], [7.792, 8.584, 14.431], [1.515, 7.764, 23.704], [0.152, 4.268, 22.231], [0.748, 7.719, 19.981], [1.414, 9.606, 19.609], [9.208, 0.765, 23.752], [9.535, 9.519, 21.935], [10.228, 2.565, 17.62], [3.956, 0.759, 23.754], [1.566, 2.524, 21.748], [9.456, 6.388, 18.446], [0.347, 4.308, 20.003], [5.339, 4.252, 20.142], [2.868, 5.034, 16.183], [5.402, 4.267, 22.235], [0.94, 8.274, 14.866], [9.81, 2.487, 19.49], [4.011, 3.771, 17.307], [4.288, 2.517, 21.947], [1.562, 9.515, 21.745], [9.211, 4.266, 23.755], [5.397, 0.765, 22.229], [2.811, 6.81, 15.342], [1.069, 10.109, 16.218], [1.519, 4.267, 23.709], [8.215, 4.009, 19.715], [9.536, 6.017, 21.945], [8.347, 4.947, 16.086], [3.541, 10.341, 18.083], [5.057, 2.15, 15.79], [1.264, 7.765, 12.568], [7.798, 6.118, 15.777], [6.857, 6.374, 14.771], [0.265, 1.109, 15.11], [4.607, 3.062, 13.914], [4.904, 5.007, 15.194], [2.293, 8.031, 15.283], [5.591, 5.837, 14.39], [2.569, 3.833, 14.482], [9.523, 7.946, 13.52], [6.126, 9.473, 19.517], [6.666, 10.007, 15.235], [9.296, 9.734, 15.787], [0.358, 7.973, 13.584], [2.314, 0.389, 17.656], [5.004, 2.94, 16.934], [2.792, 9.168, 15.801]]}, "structure_after_r2SCAN": {"cell_angstrom": [10.5, 10.5, 29.0], "elements": "O O Si O O Si O Si Si O O O Si O O O O O O O O O O Si O O O O O Si Si O Si Si O O O O Si O O O O Si Si O Si Si Si O O Si Si O Si O O O Si O O O Si O Si O O Si O O O Si O O Hf O O O Hf O Hf O O O O O O Hf O O Hf O O O O O Hf O Hf O Hf O Hf O Hf Hf O Hf Hf Hf O Hf O O Hf O O Hf O Hf O Hf O O O O O O O O Hf Hf O Hf O O O O Hf O Hf O O O O B O O B O O Tm O B B O O Tm O O B O B O", "tags": "10111001000001111011110001100110010111100010001010000010110100100001101012122121121112211211112112221122221222212121212211221221111211122221121211111111111111111111", "positions_angstrom": [[6.521, 7.278, 11.103], [4.267, 9.809, 8.847], [2.704, 1.052, 12.011], [8.662, 0.176, 13.456], [1.571, 2.103, 12.553], [1.011, 0.326, 6.8], [6.202, 9.382, 6.927], [8.3, 0.467, 11.841], [4.406, 6.244, 7.269], [1.91, 1.123, 5.699], [3.037, 5.492, 7.66], [6.726, 3.792, 5.239], [10.164, 8.204, 6.687], [1.0, 6.21, 10.09], [6.25, 8.578, 13.218], [2.321, 10.064, 12.587], [0.116, 3.593, 10.285], [7.624, 4.59, 7.657], [2.153, 8.874, 10.236], [8.089, 9.488, 11.234], [4.092, 1.53, 12.591], [2.696, 0.904, 10.376], [8.337, 10.475, 7.917], [10.288, 6.881, 9.229], [7.386, 8.302, 8.966], [2.331, 4.03, 9.465], [5.115, 6.224, 13.14], [5.408, 3.419, 7.521], [9.9, 5.67, 8.223], [2.437, 8.637, 11.816], [5.437, 7.566, 12.286], [10.489, 1.35, 7.506], [3.357, 1.663, 6.225], [1.298, 4.666, 10.515], [8.288, 2.269, 6.586], [0.075, 3.736, 14.092], [6.118, 3.708, 12.659], [7.03, 1.451, 11.564], [7.802, 8.062, 10.479], [9.252, 4.658, 5.735], [2.946, 2.609, 7.506], [0.332, 9.541, 6.074], [3.953, 8.065, 11.876], [2.288, 4.052, 7.835], [7.985, 3.82, 6.267], [8.599, 2.178, 9.221], [9.383, 2.662, 10.559], [4.647, 9.438, 7.306], [2.754, 10.125, 9.38], [0.233, 6.815, 6.052], [1.908, 10.267, 8.024], [6.268, 4.406, 8.51], [8.918, 1.454, 7.824], [4.84, 5.424, 5.903], [1.459, 3.541, 13.282], [10.433, 8.205, 8.302], [1.714, 4.634, 12.089], [6.293, 3.711, 9.97], [7.622, 9.087, 7.581], [9.158, 7.18, 10.376], [4.16, 0.255, 6.453], [5.475, 5.844, 8.477], [9.305, 0.68, 14.909], [4.175, 7.852, 7.059], [10.364, 5.351, 6.691], [8.543, 8.26, 6.528], [1.026, 4.237, 6.834], [6.859, 3.127, 11.401], [8.411, 3.596, 11.435], [4.233, 2.712, 5.309], [9.638, 1.233, 11.318], [5.255, 3.833, 5.924], [2.955, 5.999, 18.12], [7.037, 0.661, 23.564], [8.957, 8.381, 17.74], [7.04, 4.16, 23.574], [1.786, 0.659, 23.564], [5.838, 0.813, 20.007], [3.081, 9.401, 23.195], [0.37, 9.119, 17.788], [7.897, 5.886, 19.522], [9.807, 2.409, 21.805], [8.427, 1.39, 19.003], [0.991, 4.893, 16.738], [8.452, 1.856, 15.637], [9.478, 7.661, 23.616], [7.085, 5.907, 21.612], [4.822, 5.7, 18.996], [6.303, 2.69, 17.653], [7.082, 9.411, 21.607], [0.975, 5.818, 18.802], [0.556, 0.659, 19.936], [6.537, 5.879, 18.08], [4.928, -0.013, 17.502], [7.086, 2.417, 21.61], [3.591, 9.392, 19.06], [9.928, 3.641, 15.942], [1.834, 5.905, 21.612], [3.084, 2.405, 23.198], [7.038, 7.662, 23.565], [6.634, 0.75, 16.624], [8.024, 7.948, 19.435], [8.333, 9.407, 23.19], [4.554, 9.403, 21.805], [0.42, 0.659, 22.09], [8.334, 2.407, 23.194], [5.381, 7.361, 19.943], [8.334, 5.908, 23.197], [3.082, 5.903, 23.2], [0.419, 7.658, 22.091], [4.227, 7.655, 23.622], [6.909, 2.476, 19.569], [4.232, 4.153, 23.624], [8.285, 7.371, 16.097], [5.668, 7.655, 22.094], [7.474, 9.741, 17.712], [4.556, 5.905, 21.811], [7.81, 8.623, 14.371], [1.785, 7.655, 23.567], [0.422, 4.158, 22.095], [0.924, 7.63, 19.867], [1.606, 9.498, 19.471], [9.478, 0.655, 23.615], [9.805, 9.409, 21.799], [10.505, 2.52, 17.465], [4.226, 0.65, 23.618], [1.836, 2.415, 21.611], [9.575, 6.327, 18.334], [0.603, 4.215, 19.844], [5.685, 4.213, 19.994], [2.956, 5.029, 16.109], [5.673, 4.157, 22.098], [0.959, 8.254, 14.8], [10.079, 2.407, 19.328], [4.262, 3.92, 17.366], [4.558, 2.408, 21.811], [1.832, 9.406, 21.608], [9.481, 4.156, 23.618], [5.667, 0.655, 22.092], [2.802, 6.732, 15.169], [1.144, 10.065, 16.144], [1.789, 4.158, 23.572], [8.478, 3.929, 19.592], [9.806, 5.908, 21.808], [8.439, 4.945, 15.965], [3.684, 10.253, 17.971], [5.092, 2.181, 15.824], [1.257, 7.75, 12.512], [7.853, 6.104, 15.679], [6.886, 6.343, 14.699], [0.395, 1.046, 14.981], [4.67, 2.994, 13.893], [4.947, 4.971, 15.12], [2.315, 7.968, 15.186], [5.633, 5.807, 14.314], [2.622, 3.759, 14.445], [9.522, 7.968, 13.459], [6.141, 9.32, 19.362], [6.776, 10.14, 15.126], [9.376, 9.754, 15.743], [0.356, 7.973, 13.524], [2.432, 0.276, 17.607], [5.17, 2.998, 16.931], [2.855, 9.068, 15.736]]}, "notes_on_the_results": {"known_limit": "Where our DFT code holds a lanthanide's 4f shell in the core, it uses pslibrary's PAW files with an added f projector. That projector was set by agreement with VASP, so a repeat in VASP isn't wholly independent. "}, "run_times": ["melt and quench of 2 cells with the learned potential PET-MAD, 64 runs (164 atoms): 2,099 to 4,952 s each on 4 vCPUs (AMD EPYC, Intel Xeon).", "r²SCAN relaxation in our DFT code, 128 runs (164 atoms): 104 to 811 s each on 16 vCPUs (AMD EPYC, Intel Xeon).", "HSE06 single point in our DFT code, 4 runs (164 atoms): 453 to 1,046 s each on 16 vCPUs (AMD EPYC, Intel Xeon)."]}